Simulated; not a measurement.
{"formula": "ThCl4", "space_group": "I4_1/amd", "property": "electronic permittivity and Born charges", "method": {"name": "HSE06 perturbation theory, with the ions held, on the structure from r²SCAN+rVV10", "program": "dft", "known_error": "In our tests of HSE06 on 19 crystals without moments, the electronic permittivity was typically 2% from the measured one, and at worst 35% too low."}, "notes": ["The indices and the reflectance, at normal incidence, hold well below the gap and above the vibrations, and the polarisability is by Clausius and Mossotti's relation. A single permittivity is a mean over directions, and the single index and the reflectance follow from the mean electronic permittivity. The principal indices are listed lowest first, and the birefringence is their spread.", "Tensors have x along a and y in the plane of a and b, and a Born tensor is that of the atom at its site's listed position, with a row for each direction of the field.", "The structure's stability wasn't tested in HSE06.", "The values leave out spin–orbit coupling.", "The remaining notes are on the crystal's structure and ground state.", "A real form can lie above another if it is made at high pressure or temperature. DFT can also misrank two forms, as r²SCAN puts rutile above anatase, and hcp Co above bcc.", "The gap of a halide in r²SCAN+rVV10 is typically 25 to 35% too narrow, by our tests.", "With spin–orbit coupling a gap in r²SCAN+rVV10 is usually too narrow, so it needn't be nearer the real one than the gap without."], "structure": {"origin_choice": 2, "cell": {"a": 8.508, "c": 7.46}, "sites": [["Th", "4a", 0, 0.75, 0.125], ["Cl", "16h", 0, 0.0629, 0.2024]], "relaxed_in": "r²SCAN+rVV10", "starting_structure": "a measured one from the Crystallography Open Database"}, "values": {"electronic_permittivity": 3.51, "refractive_index": 1.87, "principal_refractive_indices": [1.819, 1.899, 1.899], "birefringence": 0.08, "reflectance_below_the_gap": 0.092, "electronic_polarisability_Å3_per_formula_unit": 14.7, "electronic_permittivity_tensor": [[3.61, 0, 0], [0, 3.61, 0], [0, 0, 3.31]], "born_charges_e": [{"site": "Th", "mean": 5.18, "tensor": [[5.69, 0, 0], [0, 5.69, 0], [0, 0, 4.16]]}, {"site": "Cl", "mean": -1.3, "tensor": [[-0.47, 0, 0], [0, -2.37, 0.41], [0, 0.46, -1.04]]}]}, "ground_state": {"method": "r²SCAN+rVV10", "program": "dft", "energy_above_hull_meV_per_atom": 14, "magnetic_order": "none"}, "notes_on_the_results": {"notes": ["The remaining notes are on the crystal's structure and ground state.", "The crystal lies 14 meV per atom above another structure of this formula, one from the Materials Project in space group I4_1/a."]}, "run_times": {"this_property": ["HSE06 single point (10 atoms, 2×2×2 k-mesh): 7 s on 16 vCPUs (AMD EPYC).", "HSE06 DFPT permittivity and Born charges with their ground state (10 atoms, 2×2×2 k-mesh, further k-points of its own for the field's response): 23 s on 16 vCPUs (AMD EPYC).", "Together these used 8.0 vCPU-minutes."]}}